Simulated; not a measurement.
{"formula": "Ba2MgWO6", "space_group": "Fm-3m", "property": "the optical frequencies, with the atoms that move in each", "method": {"name": "lattice dynamics at Γ, starting from the crystal as relaxed in revPBE", "program": "our DFT code", "run_in": "revPBE", "as_run": ["Our DFT code calculated the vibrations at Γ by perturbation theory in revPBE, for the relaxed crystal."], "in_general": "The harmonic frequencies at the zone centre of the primitive cell are calculated in the ground state's own method and magnetic order, for a metal or an insulator. They leave out the longitudinal shift, anharmonicity and the rest of the zone, so they can't show that a crystal is stable. Against 15 or more crystals' measurements, r²SCAN's and HSE06's highest frequency was typically 2 or 3% off, more if soft. Our DFT code gives the force constants, or VASP the forces on displaced atoms, from which our own scripts take them. The scripts impose the crystal's symmetry and the acoustic sum rule, and find the modes."}, "notes": ["Our DFT code calculated the vibrations at Γ by perturbation theory in revPBE, for the relaxed crystal."], "structure": {"cell": {"a": 8.238}, "sites": [["Ba", "8c", 0.25, 0.25, 0.25], ["Mg", "4a", 0, 0, 0], ["W", "4b", 0.5, 0.5, 0.5], ["O", "24e", 0.263, 0, 0]], "relaxed_in": "revPBE", "starting_structure": "a measured one from the Crystallography Open Database"}, "values": {"lowest_optical_vibration_at_Γ_in_cm⁻¹": 107, "highest_vibration_at_Γ_without_the_longitudinal_shift_in_cm⁻¹": 765}, "notes_on_the_results": {"notes": ["Optical vibrations at Γ in cm⁻¹, each with the element that has the largest share of its kinetic energy: 107 (×3, 100% Ba), 113 (×3, 52% Ba), 114 (×3, 100% O), 249 (×3, 100% O), 252 (×3, 64% Mg), 308 (×3, 37% O), 417 (×3, 100% O), 514 (×2, 100% O), 554 (×3, 95% O), 765 (100% O). In a polar crystal these are the transverse frequencies.", "Each element's frequency in cm⁻¹, if one of its atoms moved in every primitive cell, all in step, with the other atoms held, as a root mean square over sites and directions: Ba 97, Mg 270, W 219 and O 402. The root mean square of all the frequencies at Γ, with the three acoustic ones as zero, is 333 cm⁻¹."]}, "run_times": {"this_calculation": ["Our DFT code, revPBE DFPT Γ-point phonons with their ground state (10 atoms, 5×5×5 k-mesh): 44 s on 4 vCPUs (AMD EPYC)."]}}